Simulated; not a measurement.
{"formula": "Sr5ZrTi4O15", "space_group": "Cmmm", "property": "relaxed structure and formation energy", "method": {"name": "r²SCAN", "program": "dft", "known_error": "On oxides and halides in our tests, it missed measured formation enthalpies by 0.07 eV per atom and volumes by 1% on average. Its competing phases and elements may have used any of our builds. Put on one zero, their energies agreed within 0.13 meV per atom in nine of ten, but about one magnetic run in fifty ended in another state."}, "notes": ["A learned potential took the relaxation's first steps, and DFT finished it. No distortion of lower symmetry was looked for, except any that an order of spins or orbitals brings, so the crystal may be unstable against one.", "The hull is built from a list of measured and predicted phases of these elements, in the same method. Most of those were relaxed by a learned potential and then loosely by DFT, which in a few left the potential's cell as it was.", "In our tests the cohesive energies of 22 transition metals missed by 0.4 eV per atom on average, and a compound carries its elements' errors in proportion.", "A label such as Sr1 counts that element's sites, in the structure's order.", "The relaxed crystal is itself among the listed phases, one from the Materials Project.", "The gap in r²SCAN is typically 20 to 30% too narrow, by our tests."], "caution": "Some of these results are doubtful; see the notes after them.", "values": {"formation_energy_eV_per_atom": -3.459, "energy_above_hull_meV_per_atom": 22, "cohesive_energy_eV_per_atom": 6.5, "band_gap_eV": 2.41, "density_g_per_cm3": 5.15, "volume_Å3_per_atom": 12.4, "magnetic_order": "none", "dimensions_of_bonding": 3, "is_polar": false, "nearest_neighbours_Å": {"Ti–O": 1.93, "Zr–O": 1.99, "Sr–O": 2.69}, "neighbours": {"Sr1 and Sr3": "12 O at 2.69 to 2.93 Å [SrO₁₂ cuboctahedron]", "Sr2": "12 O at 2.71 to 2.80 Å [SrO₁₂ cuboctahedron]", "Zr": "6 O (2 at 1.99 and 4 at 2.07 Å) [ZrO₆ octahedron]", "Ti1 and Ti2": "6 O at 1.93 to 1.99 Å [TiO₆ octahedron]", "O1": "2 Zr at 1.99 Å (180° apart) and 4 Sr (2 at 2.79 and 2 at 2.93 Å)", "O2, O3, O4 and O6": "2 Ti at 1.95 to 1.99 Å (178 to 180° apart) and 4 Sr at 2.69 to 2.90 Å", "O5": "1 Ti at 1.93 Å, 1 Zr at 2.07 Å (Ti–O–Zr 179°) and 4 Sr (2 at 2.81 and 2 at 2.86 Å)"}, "shortest_distances_of_other_pairs_Å": {"Sr–Ti": 3.34, "Sr–Zr": 3.43, "Sr–Sr": 3.87, "Ti–Ti": 3.91, "Zr–Zr": 3.97, "Zr–Ti": 4.0}, "lowest_mixture_of_other_formulas": [{"formula": "SrTiO3", "space_group": "I4/mcm", "share_of_atoms": 0.8, "formation_energy_eV_per_atom": -3.454, "structure_is_from": "the Materials Project"}, {"formula": "SrZrO3", "space_group": "Pnma", "share_of_atoms": 0.2, "formation_energy_eV_per_atom": -3.592, "structure_is_from": "the Materials Project"}], "energy_above_that_mixture_meV_per_atom": 22}, "measured": ["Measured on SrTi0.8Zr0.2O3 (alloy, Pm-3m): band gap 3.19 eV (nanostructure, UV-visible absorption onset)."], "structure": {"cell": {"a": 5.585, "b": 27.942, "c": 3.973}, "sites": [["Sr", "2a", 0, 0, 0], ["Sr", "4i", 0, 0.2008, 0], ["Sr", "4i", 0, 0.3952, 0], ["Zr", "2c", 0.5, 0, 0.5], ["Ti", "4j", 0, 0.1025, 0.5], ["Ti", "4j", 0, 0.2989, 0.5], ["O", "2b", 0.5, 0, 0], ["O", "4f", 0.25, 0.25, 0.5], ["O", "4i", 0, 0.104, 0], ["O", "4i", 0, 0.299, 0], ["O", "8q", 0.2395, 0.0528, 0.5], ["O", "8q", 0.247, 0.3484, 0.5]], "relaxed_in": "r²SCAN", "before_relaxation": {"source": "a calculated one from the Materials Project", "space_group": "Cmmm", "cell": {"a": 5.635, "b": 28.205, "c": 4.016}, "sites": [["Sr", "2a", 0, 0, 0], ["Sr", "4i", 0, 0.2007, 0], ["Sr", "4i", 0, 0.3948, 0], ["Zr", "2c", 0.5, 0, 0.5], ["Ti", "4j", 0, 0.1024, 0.5], ["Ti", "4j", 0, 0.2989, 0.5], ["O", "2b", 0.5, 0, 0], ["O", "4f", 0.25, 0.25, 0.5], ["O", "4i", 0, 0.1038, 0], ["O", "4i", 0, 0.2993, 0], ["O", "8q", 0.2394, 0.0529, 0.5], ["O", "8q", 0.2471, 0.3483, 0.5]]}}, "notes_on_the_results": {"notes": ["Through its 12 O, Sr1 shares faces with 6 Sr, 4 Zr and 4 Ti, and corners with 12 Sr. Through its 12 O, Sr2 shares faces with 6 Sr and 8 Ti, and corners with 12 Sr. Through its 12 O, Sr3 shares faces with 6 Sr, 2 Zr and 6 Ti, and corners with 12 Sr. Through its 6 O, Zr shares faces with 8 Sr, and corners with 2 Zr (Zr–O–Zr 180°) and 4 Ti. Through its 6 O, Ti1 shares faces with 8 Sr, and corners with 2 Zr and 4 Ti (Ti–O–Ti 178 to 179°). Through its 6 O, Ti2 shares faces with 8 Sr, and corners with 6 Ti (Ti–O–Ti 179 to 180°).", "The formation energy is relative to fcc Sr (ferromagnetic in r²SCAN, unlike the real metal; the moments lower that metal by about 8 meV per Sr atom), ω-Zr (lower in r²SCAN than its usual form), ω-Ti (lower in r²SCAN than its usual form) and O₂ molecules.", "Another structure of this formula, one from the Materials Project in space group R-3m, lies 7 meV per atom below the crystal. That structure has a formation energy of −3.466 eV per atom and 12.4 Å³ per atom, and is listed with 25 atoms in its primitive cell. On its own mesh of k-points, that structure's gap is 2.4 eV in r²SCAN.", "No moments survive from a start with parallel spins.", "Whether the band gap is direct is left open, since the calculated cell is nearly 5 copies of a smaller one, whose bands it folds together."]}, "run_times": {"relaxation_and_ground_state": ["The learned potential PET-MAD, first guess at the structure, which DFT may not use (25 atoms): 18 s on 4 vCPUs (Intel Xeon).", "r²SCAN single point, 2 runs (25 atoms): 23 s (30 k-points, spin-polarised) and 27 s (120 k-points) on 4 vCPUs (AMD EPYC).", "r²SCAN relaxation (25 atoms, 30 k-points, 5 steps): 8 s on 16 vCPUs (AMD EPYC).", "r²SCAN single point with band energies (25 atoms, 30 k-points, bands at 57 k-points): 8 s on 16 vCPUs (AMD EPYC).", "r²SCAN single point with band energies, 3 runs (25 atoms, 30 k-points): from 17 s (bands at 7 k-points) to 26 s (bands at 23 k-points) on 4 vCPUs (AMD EPYC), summing to 63 s.", "Together these used 13 vCPU-minutes."]}}